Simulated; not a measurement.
{"formula": "Ni2Pd4Pt3", "space_group": "C2/m", "property": "plasma frequency and Fermi velocity", "method": {"name": "r²SCAN", "program": "The DFT code and BoltzTraP2 26.3.1", "known_error": "In our tests on 28 metals, its plasma frequencies missed the measured ones by 13% in the median and were mostly too high, most of all in the magnets Fe and FeSn, at 1.7 and 2.6 times the measured."}, "notes": ["BoltzTraP2 interpolated the bands from 10112 irreducible k-points. The sums over the Fermi surface are at 300 K, without spin–orbit coupling. The plasma frequency is Drude's, unscreened. All electrons are taken to have one mean free path λ, which isn't calculated. Correlations that make electrons heavier are left out.", "These are the figures of the magnetic order that is given, and can change much with that order.", "The remaining notes are on the crystal's structure and ground state.", "r²SCAN can give a metal moments that are too large, or that the real one lacks, and can choose the wrong order."], "structure": {"cell": {"a": 11.656, "b": 3.862, "c": 6.057, "beta": 109.11}, "sites": [["Ni", "4i", 0.3339, 0, 0.0017], ["Pd", "4i", 0.2215, 0, 0.3241], ["Pd", "4i", 0.4466, 0, 0.6713], ["Pt", "2a", 0, 0, 0], ["Pt", "4i", 0.118, 0, 0.6872]], "relaxed_in": "r²SCAN", "starting_structure": "a calculated one from the Alexandria database"}, "values": {"plasma_frequency_eV": 4.83, "rms_fermi_velocity_1e5_m_per_s": 3.8, "resistivity_times_mean_free_path_1e-16_ohm_m2": 9.63, "lowest_plasma_frequency_eV": 3.96, "highest_plasma_frequency_eV": 5.33, "resistivity_times_mean_free_path_along_best_axis_1e-16_ohm_m2": 8.09, "resistivity_times_mean_free_path_along_worst_axis_1e-16_ohm_m2": 13.4, "spin_polarisation_of_current_percent": 12}, "ground_state": {"method": "r²SCAN", "program": "dft", "energy_above_hull_meV_per_atom": 33, "magnetic_order": "ferromagnetic"}, "notes_on_the_results": {"notes": ["The plasma frequency is 5.33 eV along b, 5.10 at 10° from a and 3.96 at 10° from the normal to the ab plane, with a root mean square of 4.83.", "The resistivity times λ is 8.09 × 10⁻¹⁶ Ω m² along b, 8.82 at 13° from a and 13.4 at 13° from the normal to the ab plane, with a harmonic mean of 9.63.", "The mean plasma frequency is 3.62 eV for the majority spin and 3.20 eV for the minority spin, which add in squares. In these sums the two spins have 0.31 and 0.57 states per eV and atom, with root-mean-square velocities of 4.78 and 3.13 × 10⁵ m/s. With one relaxation time, the current's spin polarisation is 12%, in favour of the majority spin."]}, "run_times": {"this_property": ["r²SCAN single point with band energies, 40 runs (9 atoms, 864 k-points, spin-polarised): from 33 s to 67 s (both of those: bands at 440 k-points) on 16 vCPUs, summing to 32 min.", "BoltzTraP2, band interpolation and Boltzmann transport, 3 runs (9 atoms, 16 bands): from 22 s (164 irreducible k-points) to 34 s (1,171 irreducible k-points) on 4 vCPUs (AMD EPYC), summing to 84 s.", "BoltzTraP2, band interpolation and Boltzmann transport, 2 runs (9 atoms, 16 bands): 44 s (3,416 irreducible k-points) and 5.5 min (10,112 irreducible k-points) on 32 vCPUs (AMD EPYC).", "Together these used 12 vCPU-hours."]}}